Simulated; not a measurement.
{"formula": "SmAuSb2", "space_group": "P4/nmm", "property": "plasma frequency and Fermi velocity", "method": {"name": "r²SCAN+rVV10", "program": "Our DFT code and BoltzTraP2 26.3.1", "known_error": "In our tests on 28 metals, its plasma frequencies missed the measured ones by 13% in the median and were mostly too high, most of all in the magnets Fe and FeSn, at 1.7 and 2.6 times the measured."}, "notes": ["BoltzTraP2 interpolated the bands from 1768 irreducible k-points. The sums over the Fermi surface are at 300 K, without spin–orbit coupling. The plasma frequency is Drude's, unscreened. All electrons are taken to have one mean free path λ, which isn't calculated. Correlations that make electrons heavier are left out.", "The remaining notes are on the crystal's structure and ground state.", "Sm is calculated as trivalent, with its 4f electrons held in the core, so their moment and levels are left out. Its PAW file is pslibrary's, regenerated with an added f projector that was set by agreement with VASP.", "The ground state's values with spin–orbit coupling are our DFT code's without it, plus the changes that VASP finds in r²SCAN, since our DFT code can't add it with our PAW files that hold 4f electrons in the core."], "values": {"plasma_frequency_eV": 4.83, "rms_fermi_velocity_1e5_m_per_s": 8.18, "resistivity_times_mean_free_path_1e-16_ohm_m2": 20.2, "lowest_plasma_frequency_eV": 2.56, "highest_plasma_frequency_eV": 5.63, "resistivity_times_mean_free_path_along_best_axis_1e-16_ohm_m2": 15.9, "resistivity_times_mean_free_path_along_worst_axis_1e-16_ohm_m2": 45.0}, "structure": {"origin_choice": 2, "cell": {"a": 4.365, "c": 10.275}, "sites": [["Sm", "2c", 0.25, 0.25, 0.2568], ["Au", "2a", 0.75, 0.25, 0], ["Sb", "2b", 0.75, 0.25, 0.5], ["Sb", "2c", 0.25, 0.25, 0.8219]], "relaxed_in": "r²SCAN+rVV10", "starting_structure": "a calculated one from the Materials Project"}, "ground_state": {"method": "r²SCAN+rVV10", "program": "our DFT code", "energy_above_hull_meV_per_atom": 41, "magnetic_order_without_4f_moments": "none"}, "notes_on_the_results": {"notes": ["The plasma frequency is 5.63 eV in the ab plane and 2.56 along c, with a root mean square of 4.83. On their own k-mesh, these sums have 0.33 states per eV and atom at the Fermi level.", "The resistivity times λ is 15.9 × 10⁻¹⁶ Ω m² in the ab plane and 45.0 along c, with a harmonic mean of 20.2.", "The remaining notes are on the crystal's structure and ground state.", "Only estimates put some other structures of this formula higher, so one may still be lower. They rest on stored DFT results in VASP's r²SCAN, shifted by a fit to the scale of our DFT code's r²SCAN+rVV10. Only the shift depends on structures that a learned potential relaxed."]}, "run_times": {"this_property": ["Our DFT code, r²SCAN+rVV10 single point with band energies (8 atoms, 256 k-points, bands at 50 k-points): 20 s on 4 vCPUs (AMD EPYC).", "Our DFT code, r²SCAN+rVV10 single point with band energies, 8 runs (8 atoms, 256 k-points): from 10 s (bands at 115 k-points) to 43 s (bands at 1,768 k-points) on 16 vCPUs (AMD EPYC), summing to 2.6 min.", "BoltzTraP2, band interpolation and Boltzmann transport, 5 runs (8 atoms, 4 bands): from 7 s (50 irreducible k-points) to 24 s (1,768 irreducible k-points) on 4 vCPUs (Intel Xeon), summing to 55 s.", "Together these used 47 vCPU-minutes."]}}